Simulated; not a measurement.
{"formula": "Ca3Y2TaN6", "space_group": "C2/m", "property": "relaxed structure and formation energy", "method": {"name": "r²SCAN", "program": "dft", "known_error": "On compounds other than oxides and halides in our tests, it missed measured formation enthalpies by 0.06 eV per atom and volumes by 1.6% on average. Its competing phases and elements may have used any of our builds. Put on one zero, their energies agreed within 0.13 meV per atom in nine of ten, but about one magnetic run in fifty ended in another state."}, "notes": ["A learned potential took the relaxation's first steps, and DFT finished it. No distortion of lower symmetry was looked for, except any that an order of spins or orbitals brings, so the crystal may be unstable against one.", "The values with spin–orbit coupling rest on a further run, with no atom moved and the spins started along c. All the others leave it out.", "The hull is built from a list of measured and predicted phases of these elements, in the same method. Most of those were relaxed by a learned potential and then loosely by DFT, which in a few left the potential's cell as it was.", "In our tests the cohesive energies of 22 transition metals missed by 0.4 eV per atom on average, and a compound carries its elements' errors in proportion.", "The states at the Fermi level are averaged over about 0.1 eV.", "A label such as Ca1 counts that element's sites, in the structure's order.", "The formation energy is relative to fcc Ca, hcp Y (ferromagnetic in r²SCAN, unlike the real metal; the moments lower that metal by about 40 meV per Y atom), bcc Ta and N₂ molecules.", "Our list of phases has no other structure of this formula, so none was compared."], "caution": "Some of these results are doubtful; see the notes after them.", "values": {"formation_energy_eV_per_atom": -1.473, "energy_above_hull_meV_per_atom": 76, "cohesive_energy_eV_per_atom": 5.74, "band_gap_eV": 0.0, "states_at_fermi_level_per_eV_per_atom": 0.56, "unenhanced_sommerfeld_coefficient_mJ_per_K2_per_mol_of_atoms": 1.33, "density_g_per_cm3": 5.61, "volume_Å3_per_atom": 13.89, "magnetic_order": "ferromagnetic", "kind_of_order_is_decided_in_this_method": false, "net_moment_μB_per_formula_unit": 0.36, "formation_energy_with_spin_orbit_eV_per_atom": -1.471, "band_gap_with_spin_orbit_eV": 0.0, "states_at_fermi_level_with_spin_orbit_per_eV_per_atom": 0.57, "dimensions_of_bonding": 3, "is_polar": false, "nearest_neighbours_Å": {"Ta–N": 2.15, "Y–N": 2.38, "Ca–N": 2.44}, "neighbours": {"Ca1": "6 N (4 at 2.44 and 2 at 2.66 Å) [CaN₆ octahedron, angles 78 to 102°]", "Ca2": "6 N (4 at 2.44 and 2 at 2.66 Å) [CaN₆ octahedron, angles 78 to 98°]", "Y": "6 N (2 at 2.38 and 4 at 2.39 Å), 3 Y at 3.38 Å and 3 Ta at 3.38 Å [YN₆ octahedron, angles 79 to 96°]", "Ta": "6 N (2 at 2.15 and 4 at 2.17 Å) and 6 Y at 3.38 Å [TaN₆ octahedron]", "N1": "1 Ta at 2.15 Å, 2 Y at 2.38 Å and 3 Ca (2 at 2.44 and 1 at 2.66 Å)", "N2": "1 Ta at 2.17 Å, 2 Y at 2.39 Å and 3 Ca (2 at 2.44 and 1 at 2.66 Å)"}, "shortest_distances_of_other_pairs_Å": {"Ca–Ca": 3.33, "Ca–Ta": 3.4, "Ca–Y": 3.41}, "lowest_mixture_of_other_formulas": [{"formula": "Ca2TaN3", "space_group": "Cmc2_1", "share_of_atoms": 0.375, "formation_energy_eV_per_atom": -1.48, "structure_is_by_analogy": true}, {"formula": "YN", "space_group": "Fm-3m", "share_of_atoms": 0.333, "formation_energy_eV_per_atom": -1.959, "structure_is_from": "the Materials Project"}, {"formula": "Ca5TaN5", "space_group": "Pbcm", "share_of_atoms": 0.229, "formation_energy_eV_per_atom": -1.311, "structure_is_by_analogy": true}, {"formula": "CaN2", "space_group": "I4/mmm", "share_of_atoms": 0.062, "formation_energy_eV_per_atom": -0.648, "structure_is_from": "the Materials Project"}], "energy_above_that_mixture_meV_per_atom": 76}, "structure": {"cell": {"a": 5.86, "b": 10.153, "c": 5.937, "beta": 109.26}, "sites": [["Ca", "2a", 0, 0, 0], ["Ca", "4g", 0, 0.3359, 0], ["Y", "4h", 0, 0.1667, 0.5], ["Ta", "2d", 0, 0.5, 0.5], ["N", "4i", 0.2688, 0, 0.7168], ["N", "8j", 0.2253, 0.348, 0.7203]], "relaxed_in": "r²SCAN", "before_relaxation": {"source": "a calculated one from the Alexandria database", "space_group": "C2/m", "cell": {"a": 5.89, "b": 10.205, "c": 5.977, "beta": 109.28}, "sites": [["Ca", "2a", 0, 0, 0], ["Ca", "4g", 0, 0.336, 0], ["Y", "4h", 0, 0.1667, 0.5], ["Ta", "2d", 0, 0.5, 0.5], ["N", "4i", 0.2688, 0, 0.7172], ["N", "8j", 0.2255, 0.3478, 0.7206]]}}, "notes_on_the_results": {"notes": ["Through its 6 N, each Ca shares edges with 6 Ca, 4 Y and 2 Ta, and corners with 4 Y and 2 Ta. Through its 6 N, Y shares edges with 6 Ca, 3 Y and 3 Ta, and corners with 6 Ca. Through its 6 N, Ta shares edges with 6 Ca and 6 Y, and corners with 6 Ca.", "The magnetic order is undecided, since no order with opposed spins was tried. DFT often gives a metal weak moments that the real one lacks, so this one's may not be real.", "Its Fermi level lies about 0.5 eV below a gap of about 1.3 eV, with 1 hole between them for every 12 atoms."]}, "run_times": {"relaxation_and_ground_state": ["The learned potential PET-MAD, first guess at the structure, which DFT may not use (12 atoms): 15 s on 4 vCPUs (AMD EPYC).", "r²SCAN single point, 2 runs (12 atoms): 13 s (192 k-points, light settings) and 20 s (63 k-points, spin-polarised) on 4 vCPUs (AMD EPYC).", "r²SCAN single point, 4 runs (12 atoms): from 8 s (192 k-points, spin-polarised, light settings) to 24 s (576 k-points, spin-polarised) on 16 vCPUs (AMD EPYC), summing to 52 s.", "r²SCAN relaxation (12 atoms, 252 k-points, 4 steps): 10 s on 16 vCPUs (AMD EPYC).", "r²SCAN single point with band energies (12 atoms, 576 k-points, bands at 402 k-points, spin-polarised): 40 s on 16 vCPUs (AMD EPYC).", "r²SCAN single point with density of states (12 atoms, 5×5×5 k-mesh, 10×10×10 k-mesh for the density of states, spin-polarised): 12 s on 16 vCPUs (AMD EPYC).", "r²SCAN+SOC single point with density of states (12 atoms, 5×5×5 k-mesh, 10×10×10 k-mesh for the density of states): 63 s on 16 vCPUs (AMD EPYC).", "Together these used 50 vCPU-minutes."]}}